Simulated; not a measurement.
{"series": "surface segregation, as the face changes (dopant: Si; its sublattice: cation sites; crystal: AlAs; cover: none)", "what_changes": "the face", "about": "These values are gathered from the members' own records, and the series may have further members that aren't given here. A pair of members is compared in the methods that have both. The methods disagree on it if two put it in opposite orders, each by more than any stated margin, and it's otherwise too close to tell if one is within that margin. Signs are counted likewise. A percentage is null where the mean size is within the margin. Agreement between methods doesn't show that they're right.", "quantities": [{"quantity": "the segregation energy from a deep layer to the lowest site in the outermost layer of the atoms that it replaces, with any cover left in place, in eV", "methods_and_checks": ["Plane-wave PAW DFT on slabs in the DFT code, with no zero-point terms. The structures were relaxed with r²SCAN+rVV10, and any other method is a single point on those. This sort of step missed our check against measurements. Against 6 measured segregation enthalpies on Si(001) and Ge(001), r²SCAN+rVV10 was off by 0.29 eV on average (53% of their mean size), and too low in 4. On the same structures the error was 0.30 eV (53%) in HSE06-D3(BJ), 0.26 eV (47%) in rev-vdW-DF2, 0.28 eV (51%) in RPBE. Of 9 differences over 0.3 eV between those cases, r²SCAN+rVV10 had the right sign in 8, and was off by 0.39 eV (72%) on average. The references are all one laboratory's, from growth that may not have reached equilibrium, and no compound was checked. RPBE has no dispersion term, so can put a state that dispersion binds, as it does a large adsorbed molecule, far too high. The methods' agreement is therefore also counted without it. "], "members": [{"member": "(001)-c(4×4)β", "r²SCAN+rVV10": -1.01, "HSE06-D3(BJ)": -1.01, "rev-vdW-DF2": -0.95, "RPBE": -0.97}, {"member": "(110)", "note": "The program warned of one of its states in HSE06-D3(BJ).", "r²SCAN+rVV10": -0.84, "HSE06-D3(BJ)": -0.84, "rev-vdW-DF2": -0.65, "RPBE": -0.64}], "agreement": {"margin": 0.03, "all methods but RPBE": {"on_each_member's_sign": {"agree": 2, "disagree": 0}, "on_each_pair's_order": {"agree": 1, "disagree": 0}}, "all methods": {"on_each_member's_sign": {"agree": 2, "disagree": 0}, "on_each_pair's_order": {"agree": 1, "disagree": 0}}, "HSE06-D3(BJ) against r²SCAN+rVV10": {"on_each_member's_sign": {"agree": 2, "disagree": 0}, "on_each_pair's_order": {"agree": 1, "disagree": 0}, "mean_difference": 0.0, "mean_absolute_difference_as_percent_of_the_mean_size": 0.0, "mean_absolute_difference_in_changes_between_members_as_percent_of_their_mean_size": 0.0}, "rev-vdW-DF2 against r²SCAN+rVV10": {"on_each_member's_sign": {"agree": 2, "disagree": 0}, "on_each_pair's_order": {"agree": 1, "disagree": 0}, "mean_difference": 0.125, "mean_absolute_difference_as_percent_of_the_mean_size": 13.5, "mean_absolute_difference_in_changes_between_members_as_percent_of_their_mean_size": 76.5}, "RPBE against r²SCAN+rVV10": {"on_each_member's_sign": {"agree": 2, "disagree": 0}, "on_each_pair's_order": {"agree": 1, "disagree": 0}, "mean_difference": 0.12, "mean_absolute_difference_as_percent_of_the_mean_size": 13.0, "mean_absolute_difference_in_changes_between_members_as_percent_of_their_mean_size": 94.1}}}, {"quantity": "the segregation energy from a deep layer to the lowest site in the second outermost layer of the atoms that it replaces, with any cover left in place, in eV", "methods_and_checks": ["Plane-wave PAW DFT on slabs in the DFT code, with no zero-point terms. The structures were relaxed with r²SCAN+rVV10, and any other method is a single point on those. This sort of step missed our check against measurements. Against 6 measured segregation enthalpies on Si(001) and Ge(001), r²SCAN+rVV10 was off by 0.29 eV on average (53% of their mean size), and too low in 4. On the same structures the error was 0.30 eV (53%) in HSE06-D3(BJ), 0.26 eV (47%) in rev-vdW-DF2, 0.28 eV (51%) in RPBE. Of 9 differences over 0.3 eV between those cases, r²SCAN+rVV10 had the right sign in 8, and was off by 0.39 eV (72%) on average. The references are all one laboratory's, from growth that may not have reached equilibrium, and no compound was checked. RPBE has no dispersion term, so can put a state that dispersion binds, as it does a large adsorbed molecule, far too high. The methods' agreement is therefore also counted without it. "], "members": [{"member": "(001)-c(4×4)β", "r²SCAN+rVV10": -0.42, "HSE06-D3(BJ)": -0.42, "rev-vdW-DF2": -0.42, "RPBE": -0.44}, {"member": "(110)", "note": "The program warned of one of its states in HSE06-D3(BJ).", "r²SCAN+rVV10": -0.46, "HSE06-D3(BJ)": -0.47, "rev-vdW-DF2": -0.41, "RPBE": -0.42}], "agreement": {"margin": 0.03, "all methods but RPBE": {"on_each_member's_sign": {"agree": 2, "disagree": 0}, "on_each_pair's_order": {"agree": 0, "disagree": 0, "too_close_to_tell": 1}}, "all methods": {"on_each_member's_sign": {"agree": 2, "disagree": 0}, "on_each_pair's_order": {"agree": 0, "disagree": 0, "too_close_to_tell": 1}}, "HSE06-D3(BJ) against r²SCAN+rVV10": {"on_each_member's_sign": {"agree": 2, "disagree": 0}, "on_each_pair's_order": {"agree": 1, "disagree": 0}, "mean_difference": -0.005, "mean_absolute_difference_as_percent_of_the_mean_size": 1.1, "mean_absolute_difference_in_changes_between_members_as_percent_of_their_mean_size": 25.0}, "rev-vdW-DF2 against r²SCAN+rVV10": {"on_each_member's_sign": {"agree": 2, "disagree": 0}, "on_each_pair's_order": {"agree": 0, "disagree": 0, "too_close_to_tell": 1}, "mean_difference": 0.025, "mean_absolute_difference_as_percent_of_the_mean_size": 5.7, "mean_absolute_difference_in_changes_between_members_as_percent_of_their_mean_size": 125.0}, "RPBE against r²SCAN+rVV10": {"on_each_member's_sign": {"agree": 2, "disagree": 0}, "on_each_pair's_order": {"agree": 0, "disagree": 0, "too_close_to_tell": 1}, "mean_difference": 0.01, "mean_absolute_difference_as_percent_of_the_mean_size": 6.8, "mean_absolute_difference_in_changes_between_members_as_percent_of_their_mean_size": 150.0}}}]}